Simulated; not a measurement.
{"formula": "Mn3VS8", "space_group": "P6_3mc", "property": "electric field gradients and quadrupole couplings", "method": {"name": "r²SCAN", "program": "dft", "known_error": "In our tests on 74 crystals, none a known magnet or with a U, 83 quadrupole couplings lay typically 10% from the measured ones, but small ones can be far off, and in four salts with nearly degenerate d orbitals Fe's Mössbauer splittings were mostly 1.6 to 3 times too large."}, "notes": ["The gradients are for atoms at rest. Vzz is the tensor's principal value of largest size. A coupling is the size of eQVzz/h, for the isotope's tabulated quadrupole moment Q (Stone, IAEA, INDC(NDS)-0833, 2021). A site's number counts its element's sites in the structure's order.", "The gradients are those of the magnetic state, whose order, uneven filling of the orbitals or slight distortion can give a site a gradient or an asymmetry that the structure's symmetry forbids. Where it makes a site's atoms differ, the largest is given. An NQR line leaves out the hyperfine field of that order, which would split it.", "The remaining notes are on the crystal's structure and ground state.", "Without a U, r²SCAN can turn an insulating sulfide or selenide with moments into a metal, as r²SCAN did GaV₄S₈ in our tests, though most such metals had no gap in HSE06 either.", "r²SCAN can give a metal moments that are too large, or that the real one lacks, and can choose the wrong order."], "caution": "Some of these results are doubtful; see the notes after them.", "structure": {"cell": {"a": 6.82, "c": 10.769}, "sites": [["Mn", "6c", 0.1695, 0.8305, 0], ["V", "2b", "1/3", "2/3", 0.2713], ["S", "2a", 0, 0, 0.1163], ["S", "2b", "1/3", "2/3", 0.8802], ["S", "6c", 0.1635, 0.8365, 0.3779], ["S", "6c", 0.4907, 0.5093, 0.1256]], "relaxed_in": "r²SCAN", "starting_structure": "a calculated one from the Alexandria database"}, "values": {"sites": {"Mn": {"Vzz_1e21_V_per_m2": -0.62, "asymmetry": 0.6, "isotope": "55Mn", "quadrupole_coupling_size_MHz": 4.91, "highest_NQR_line_MHz": 1.39}, "V": {"Vzz_1e21_V_per_m2": 1.88, "asymmetry": 0.0, "Vzz_axis": "along c", "isotope": "51V", "quadrupole_coupling_size_MHz": 2.37, "highest_NQR_line_MHz": 0.507}, "S1": {"Vzz_1e21_V_per_m2": -1.42, "asymmetry": 0.0, "isotope": "33S", "quadrupole_coupling_size_MHz": 2.39, "highest_NQR_line_MHz": 1.19}, "S2": {"Vzz_1e21_V_per_m2": -1.42, "asymmetry": 0.0, "isotope": "33S", "quadrupole_coupling_size_MHz": 2.38, "highest_NQR_line_MHz": 1.19}, "S3": {"Vzz_1e21_V_per_m2": -6.33, "asymmetry": 0.07, "isotope": "33S", "quadrupole_coupling_size_MHz": 10.6, "highest_NQR_line_MHz": 5.32}, "S4": {"Vzz_1e21_V_per_m2": -5.93, "asymmetry": 0.2, "isotope": "33S", "quadrupole_coupling_size_MHz": 9.95, "highest_NQR_line_MHz": 5.01}}}, "ground_state": {"method": "r²SCAN", "program": "dft", "energy_above_hull_meV_per_atom": 70, "magnetic_order": "ferromagnetic"}, "notes_on_the_results": {"notes": ["By Löwdin's projections, V's d orbitals hold 3.66 electrons, and dxy + dx²−y² − (dxz + dyz)/2 − dz² is +0.11, with z along the axis of Vzz. These counts move charge from anions to cations, so they compare only between sites with like neighbours, and to about 0.03 electron. A positive imbalance makes Vzz more positive, but uneven p orbitals, which aren't counted, often outweigh it.", "At Mn, S1, S2, S3 and S4, a coarser mesh of k-points may change the gradient by up to a quarter, or by 0.04 × 10²¹ V/m² where it is small.", "The remaining notes are on the crystal's structure and ground state.", "The V ions lie on a symmetry axis and, by a rough count from the net moment, may have their d level partly filled, and no run started from a Jahn–Teller distortion that alternates from ion to ion. So r²SCAN could have missed a gap that needs such a distortion, or an order of the orbitals or charges."]}, "run_times": {"this_property": ["r²SCAN single point with electric field gradients, 2 runs (24 atoms, spin-polarised): 75 s (320 k-points) and 1.8 min (600 k-points) on 16 vCPUs (AMD EPYC).", "r²SCAN single point (24 atoms, 320 k-points, spin-polarised): 70 s on 16 vCPUs (AMD EPYC).", "Together these used 67 vCPU-minutes."]}}